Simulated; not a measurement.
{"formula": "K3Ca2PaTe6", "space_group": "C2/m", "property": "electric field gradients and quadrupole couplings", "method": {"name": "r²SCAN+rVV10", "program": "dft", "known_error": "In our tests on 74 crystals, 83 quadrupole couplings of various elements lay typically 10% from the measured ones, and within 25% four times in five, though small ones can be far off."}, "notes": ["The gradients are for atoms at rest. Vzz is the tensor's principal value of largest size. A coupling is the size of eQVzz/h, for the isotope's tabulated quadrupole moment Q (Stone, IAEA, INDC(NDS)-0833, 2021). A site's number counts its element's sites in the structure's order. The gradients are calculated with harder PAW data than usual, which can change the gradients at elements other than Pa by about a tenth.", "Spin–orbit coupling is left out, which can move the gradients at and beside Pa and Te. In our tests it moved some heavy elements' by next to nothing, and Bi's in Bi₂Se₃ by over half.", "The remaining notes are on the crystal's structure and ground state.", "Few compounds of Pa have been made, so a missing competing phase is likelier than usual.", "The gap in r²SCAN+rVV10 is typically 20 to 30% too narrow, by our tests.", "With spin–orbit coupling a gap in r²SCAN+rVV10 is usually too narrow, so it needn't be nearer the real one than the gap without."], "values": {"sites": {"K1": {"Vzz_1e21_V_per_m2": -1.1, "asymmetry": 0.64, "isotope": "39K", "quadrupole_coupling_size_MHz": 1.6, "highest_NQR_line_MHz": 0.855}, "K2": {"Vzz_1e21_V_per_m2": -0.91, "asymmetry": 0.13, "isotope": "39K", "quadrupole_coupling_size_MHz": 1.32, "highest_NQR_line_MHz": 0.662}, "Ca": {"Vzz_1e21_V_per_m2": 0.24, "asymmetry": 0.3, "isotope": "43Ca", "quadrupole_coupling_size_MHz": 0.237, "highest_NQR_line_MHz": 0.05}, "Pa": {"Vzz_1e21_V_per_m2": 1.04, "asymmetry": 0.28, "Vzz_axis": "at 50° to its shortest bond (to Te)"}, "Te1": {"Vzz_1e21_V_per_m2": 1.6, "asymmetry": 0.59}, "Te2": {"Vzz_1e21_V_per_m2": 1.76, "asymmetry": 0.51}}}, "structure": {"cell": {"a": 7.849, "b": 13.587, "c": 8.475, "beta": 107.96}, "sites": [["K", "2a", 0, 0, 0], ["K", "4g", 0, 0.3279, 0], ["Ca", "4h", 0, 0.1659, 0.5], ["Pa", "2d", 0, 0.5, 0.5], ["Te", "4i", 0.2549, 0, 0.7139], ["Te", "8j", 0.2295, 0.3411, 0.7122]], "relaxed_in": "r²SCAN+rVV10", "starting_structure": "a calculated one from the Alexandria database"}, "ground_state": {"method": "r²SCAN+rVV10", "program": "dft", "energy_above_hull_meV_per_atom": 0, "magnetic_order": "none"}, "run_times": {"this_property": ["r²SCAN+rVV10 single point with electric field gradients (12 atoms, 100 k-points, 800 eV cutoff): 58 s on 16 vCPUs (Intel Xeon)."]}}